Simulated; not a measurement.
{"formula": "Mg5In2Sn2", "space_group": "C2/m", "property": "Bader charges", "method": {"name": "r²SCAN, with Bader's analysis of the density", "program": "our DFT code", "known_error": "In our tests on over 100 crystals, our DFT code's and VASP's mean charges of an element differed by 0.01 e in the median, and by about 0.3 e at most, in perchlorates, where our DFT code's match a calculation with all the electrons."}, "notes": ["Sites are numbered by element in the order of the structure's list, and are given only where an element's atoms differ by 0.05 e or more.", "A Bader charge is not an oxidation state: in a salt it's usually smaller, and in an alloy it also counts how the atoms share the space.", "Our own script averages the atoms' charges, and gives any maximum of the density on a bond between two like atoms of a non-metal or metalloid to those atoms.", "Electrons between the atoms, as in an electride, count as an atom's unless the density has a maximum there.", "The values leave out spin–orbit coupling."], "structure": {"cell": {"a": 15.712, "b": 4.479, "c": 6.257, "beta": 100.1}, "sites": [["Mg", "2a", 0, 0, 0], ["Mg", "4i", 0.1988, 0, 0.1132], ["Mg", "4i", 0.4092, 0, 0.6633], ["In", "4i", 0.1932, 0, 0.5982], ["Sn", "4i", 0.3985, 0, 0.1674]], "relaxed_in": "r²SCAN", "starting_structure": "a calculated one from the Alexandria database"}, "values": {"mean_charges_e": {"Mg": 1.4, "In": -1.14, "Sn": -2.36}, "charges_of_unlike_sites_e": {"Mg1": 1.26, "Mg2": 1.46, "Mg3": 1.4}, "mean_basin_volumes_Å3": {"Mg": 8.9, "In": 36.6, "Sn": 49.5}}, "ground_state": {"method": "r²SCAN", "program": "our DFT code", "energy_above_hull_meV_per_atom": 114, "magnetic_order": "none"}, "run_times": {"this_property": ["Our DFT code, r²SCAN single point with Bader charges (9 atoms, 480 k-points): 16 s on 16 vCPUs (AMD EPYC)."]}}